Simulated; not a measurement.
{"formula": "SrMo0.25Ru0.75O3", "space_group": "Pm-3m", "property": "random alloy", "of": {"alloy": "SrMo1-xRuxO3", "x": 0.75}, "method": {"name": "r²SCAN+U (U = 2.7 eV on Mo) on a special quasirandom cell of 80 atoms, at 0 K and without the entropy of mixing", "program": "The DFT code, and icet 4.0 for the arrangement", "known_error": "We have no test on such alloys, and in our tests on eight alloys of two metals, the mixing energy missed the measured or fitted one by 17 meV per atom on average, and by 48 in Cu–Au."}, "notes": ["In our tests two codes' mixing energies differed by up to 1.3 meV per atom, which here would be 0.03 eV in the interaction parameter.", "r²SCAN+U can choose the wrong magnetic order for an end member, or give one to a crystal that really has none.", "Spin–orbit coupling is left out, though it is strong on Ru, and can change or remove the moments, and with them the order and any gap.", "The cell holds only 4 Mo atoms, so it is a rough stand-in for a random alloy.", "The distances are means over each shared site's 6 nearest atoms.", "The formation energy is relative to fcc Sr (ferromagnetic in r²SCAN, unlike the real metal; the moments lower that metal by about 8 meV per Sr atom), hcp Ru, Mo's fitted energy and O₂'s fitted energy."], "caution": "Some of these results are doubtful; see the notes after them.", "values": {"mixing_energy_meV_per_atom": -22.6, "interaction_parameter_eV_per_shared_site": -0.603, "formation_energy_eV_per_atom": -2.26, "net_spin_moment_μB_per_atom": 0.3, "mean_sizes_of_spin_moments_in_atomic_spheres_μB": {"Ru": 0.96, "Mo": 0.47, "O": 0.11}, "density_g_per_cm3": 6.37, "volume_Å3_per_atom": 12.26, "volume_above_vegards_law_percent": -1.1, "mean_nearest_neighbour_distances_Å": {"Mo–O": 1.97, "Ru–O": 2.0}}, "structure": {"cell": {"a": 3.943}, "sites": [["Sr", "1a", 0, 0, 0], [{"Mo": 0.25, "Ru": 0.75}, "1b", 0.5, 0.5, 0.5], ["O", "3c", 0, 0.5, 0.5]], "relaxed_in": "r²SCAN+U", "starting_structure": "one between the relaxed SrMoO3 and SrRuO3, both begun in the structure of SrMoO3, which is a calculated one from the Materials Project"}, "ground_state": {"method": "r²SCAN+U", "program": "dft", "energy_above_hull_meV_per_atom": 42}, "notes_on_the_results": {"notes": ["Those differ slightly, which adds to the error of any difference between the runs, and can by itself fail a check.", "By a learned potential, SrMoO3 would distort in this structure and gain 33 meV per atom. Its energy and volume leave that out, while the alloy's cell was free to distort, so the mixing energy may be too low, and the departure from Vegard's law may be the distortion's.", "By a learned potential, SrRuO3 would distort in this structure and gain 40 meV per atom. Its energy and volume leave that out, while the alloy's cell was free to distort, so the mixing energy may be too low, and the departure from Vegard's law may be the distortion's.", "Among measured and predicted phases the hull is of Sr4Ru3O10 (Cmce), SrMoO4 (I4_1/a), SrRuO3 (Pnma) and Ru, and lies 65 meV per atom below the end members in this structure, from which the mixing energy is taken.", "The mixing energy takes the end members on the cell's own k-points, and would be −22.1 meV per atom with them on their usual meshes. In our tests on small cells of metals, the k-points left errors of up to 4 meV per atom in the mixing energy.", "The cell's spins were started in the ferromagnetic order that was found for SrRuO3, with its ions' orbitals filled as in the end members. Another cell, which was started in SrMoO3's order, gave a mixing energy of −16.1 meV per atom, at x = 0.75. No other start was tried, so a lower state may exist, and a real alloy's spins may be disordered. The mixing energy is taken from each end member's own lowest state, which for SrMoO3 is antiferromagnetic.", "The cell comes out as a metal with its U, which suits insulators: a U favours moments, and an order of charges or orbitals that would open a gap can be missed.", "The structure is the supercell's average, in SrMoO3's symmetry, and the atoms lie up to 0.37 Å from its sites. A learned potential took the relaxation's first steps, and DFT finished it."]}, "run_times": {"this_property": ["r²SCAN+U single point, 45 runs: from 3 s (5 atoms, 500 k-points, light settings) to 20 s (10 atoms, 648 k-points, spin-polarised) on 4 vCPUs (AMD EPYC), summing to 5.7 min.", "r²SCAN+U single point, 4 runs (20 atoms, 128 k-points, spin-polarised, light settings): 6 to 16 s each on 16 vCPUs, summing to 36 s.", "r²SCAN+U search for the lowest filling of the orbitals, 4 runs (spin-polarised, light settings): from 4 s to 1.9 min (both of those: 10 atoms, 36 k-points) on 4 vCPUs (AMD EPYC), summing to 2.8 min.", "r²SCAN+U relaxation, 2 runs (5 atoms, spin-polarised, 5 steps): 11 s (686 k-points) and 13 s (588 k-points) on 4 vCPUs (AMD EPYC).", "r²SCAN+U relaxation, 10 runs (spin-polarised): from 8 s (10 atoms, 648 k-points, 4 steps) to 19 s (10 atoms, 700 k-points, 4 steps) on 16 vCPUs (AMD EPYC), summing to 2.1 min.", "r²SCAN+U single point, 9 runs (spin-polarised, light settings): from 3 s (5 atoms, 7×7×7 k-mesh) to 14 s (20 atoms, 108 k-points) on 4 vCPUs (AMD EPYC), summing to 62 s.", "r²SCAN+U single point, 2 runs (spin-polarised): 13 s (20 atoms, 128 k-points, light settings) and 21 s (10 atoms, 1,000 k-points) on 16 vCPUs (AMD EPYC).", "r²SCAN+U relaxation (10 atoms, 300 k-points, spin-polarised, 6 steps): 36 s on 16 vCPUs (AMD EPYC).", "r²SCAN+U single point with band energies (10 atoms, 648 k-points, bands at 165 k-points, spin-polarised): 9 s on 16 vCPUs (AMD EPYC).", "The learned potential PET-MAD, first guess at the structure, which DFT may not use (10 atoms): 14 s on 4 vCPUs (AMD EPYC).", "r²SCAN single point, 11 runs: from 8 s (10 atoms, 72 k-points, spin-polarised) to 20 s (10 atoms, 700 k-points, spin-polarised) on 4 vCPUs (AMD EPYC), summing to 2.2 min.", "r²SCAN single point, 9 runs (spin-polarised): from 6 s (20 atoms, 108 k-points, light settings) to 43 s (40 atoms, 224 k-points) on 16 vCPUs (AMD EPYC), summing to 2.2 min.", "r²SCAN relaxation, 7 runs (spin-polarised): from 10 s (10 atoms, 700 k-points, 4 steps) to 69 s (40 atoms, 224 k-points, 4 steps) on 16 vCPUs (AMD EPYC), summing to 3.1 min.", "r²SCAN single point with band energies (5 atoms, 1,400 k-points, bands at 307 k-points, spin-polarised): 10 s on 16 vCPUs (AMD EPYC).", "The learned potential PET-OMat, relaxations of the shaken end members, with the choice of their supercell (80 atoms): 1.7 min on 4 vCPUs (AMD EPYC).", "icet and the learned potential PET-OMat, search for a special quasirandom structure, and its relaxation to start DFT from (80 atoms): 59 s on 4 vCPUs (AMD EPYC).", "r²SCAN+U relaxation, unconverged, 3 runs (80 atoms, 60 k-points, spin-polarised): from 20 min (7 steps) to 32 min (6 steps) on 16 vCPUs (AMD EPYC), summing to 80 min.", "r²SCAN+U relaxation, 2 runs (80 atoms, 60 k-points, spin-polarised): 8.6 min (3 steps) and 16 min (6 steps) on 16 vCPUs (AMD EPYC).", "r²SCAN+U single point, 2 runs (80 atoms, 5×5×5 k-mesh, spin-polarised): 12 min each on 16 vCPUs (AMD EPYC).", "Together these used 38 vCPU-hours.", "Its runs, timed or not, include those on its pure end members."]}}